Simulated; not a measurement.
{"formula": "Ta4Nb5W", "space_group": "P4/mmm", "property": "optical response and colour of a metal", "method": {"name": "r²SCAN", "program": "dft", "known_error": "In our tests on 21 metals, its reflectance near 633 nm missed the measured one by 4 percentage points in the median, but by 19 to 28 in copper, TiN and AuAl₂, and in an earlier test by 38 in VN."}, "notes": ["The spectrum is that of independent particles, without local fields or spin–orbit coupling. The free electrons' damping isn't calculated, but taken as 0.1 eV. The transitions between bands are smeared by 0.1 eV, and their lifetimes, which would smooth peaks and dips, are left out.", "A reflectance is a flat surface's at normal incidence, and the colour is that of its mirror reflection in daylight. They and ε are means over polarisations. The film is free-standing and has that mean ε, and the sunlight is AM1.5G. The sphere is far smaller than the wavelength, and a value for a range is a mean over photon energy.", "The lowest plasmon is taken as the first energy at which ε₁ rises through zero with an ε₂ under 2, or under 5 if that zero is sharp. The strongest peak of energy loss can lie far higher. Over 8 eV ε₁ often grazes zero, so the plasmon can be many eV wide, and another zero could have counted. Its energy hasn't been tested against measurement."], "values": {"unscreened_plasma_energy_of_free_electrons_eV": 7.87, "least_unscreened_plasma_energy_over_polarisations_eV": 6.88, "polarisation_of_plasmon_and_onset": "across c", "lowest_plasmon_eV": 14.0, "interband_onset_eV": null, "reflectance_percent": {"450 nm": 51, "550 nm": 49, "633 nm": 50, "650 nm": 51}, "permittivity_at_633_nm": {"ε1": -1.1, "ε2": 15}, "interband_ε2": {"0.5 eV": 34, "0.75 eV": 13, "1 eV": 8.7, "1.25 eV": 8.9, "1.5 eV": 10, "2 eV": 14, "3 eV": 19, "5 eV": 23}, "plasmonic_quality_−ε1/ε2_at_633_nm": 0.07, "colour_CIELAB": {"L*": 76, "a*": 1, "b*": -2, "C*": 2}, "sunlight_absorbed_by_an_opaque_piece_percent": 32, "daylight_through_a_10_nm_film_percent": 27, "width_of_hyperbolic_range_eV": 0.0, "absorption_of_a_small_sphere_in_water_um2_per_um3": {"400 to 700 nm": 14, "700 to 1350 nm": 5.2}, "mean_interband_ε2_from_800_to_2500_nm": 12}, "structure": {"cell": {"a": 3.284, "c": 16.495}, "sites": [["Ta", "2g", 0, 0, 0.101], ["Ta", "2g", 0, 0, 0.3019], ["Nb", "1c", 0.5, 0.5, 0], ["Nb", "2h", 0.5, 0.5, 0.2017], ["Nb", "2h", 0.5, 0.5, 0.4045], ["W", "1b", 0, 0, 0.5]], "relaxed_in": "r²SCAN", "starting_structure": "a calculated one from the Alexandria database"}, "ground_state": {"method": "r²SCAN", "program": "dft", "energy_above_hull_meV_per_atom": 27, "magnetic_order": "none"}, "notes_on_the_results": {"notes": ["The free electrons' plasma energy is 7.87 eV (8.3 across c and 6.9 along c). The plasmon is given for light polarised across c, where the crystal conducts best. That polarisation's ε₁ first rises through zero at 2.05 eV, but with an ε₂ of 15 that is too damped to count as a plasmon. The lowest zero that is sharp, or has little loss, is the plasmon at 14.00 eV.", "Up to 8 eV, the mean ε₂ of the transitions between bands has local peaks of 19 at 2.9 eV and 23 at 5.0 eV. For light polarised across c, the ε₂ of the transitions between bands is already over 1 at 0.3 eV, the lowest energy that is looked at, so no onset is given. A clear window, in which it stays under 1 just above the plasmon, is looked for only where the plasmon lies under 5 eV.", "At 633 nm, depending on the polarisation, it reflects 51% across c and 49% along c, a contrast of 2 points.", "Between 0.5 and 5 eV, a small sphere of it in water absorbs with its most prominent peak at 3.96 eV, where its cross-section for each volume is 28 μm² per μm³ and ε is 1.2 + 13i for the polarisation that absorbs most. The sphere's plasmon needs ε₁ near −3.5 and a small ε₂.", "From 3.07 eV to 3.23 eV, ε₁ is negative for one polarisation and positive for another. But to count as hyperbolic it has to be larger in size than ε₂ in both, and no such range is 0.05 eV wide. Within that stretch it comes nearest at 3.15 eV, where ε is −0.59 + 18i across c and 0.61 + 18i along c."]}, "run_times": {"this_property": ["r²SCAN single point with independent-particle optics (10 atoms, 507 k-points, 173 bands, k·p interpolation between the k-points): 2.8 min on 4 vCPUs (AMD EPYC)."]}}